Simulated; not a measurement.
{"material": "amorphous SiO₂/largely crystalline HfO₂ with an oxide layer of 50% Al and 50% Mg", "family": "dipole layers between amorphous silica and largely crystalline hafnia", "design": {"dopant": "Al", "codopant": "Mg", "share": 50}, "added_cations_1e14_per_cm2": {"Al": 3.63, "Mg": 3.63}, "method": "Learned potentials made this structure. NEP89 quenched the two films, and PET-MAD relaxed them, and then, with every mass set to 25 u, melted the middle of the stack at 5000 K, held it at 3200 K for 4.5 ps, cooled it to 1400 K in 9 ps and then to 100 K, and relaxed it. r²SCAN at 500 eV (PAW, Γ point, dipole correction) then relaxed it for up to 12 steps, towards 0.12 eV/Å. Atoms tagged 0 stayed where the potentials put them, and those tagged 2 moved as one body. The undoped stacks' and crystalline oxides' values were calculated beforehand in the DFT code, with the same PAW files. A threshold shift is the vacuum step of a blank, which is the same stack with a layer of HfO₂, less this stack's.", "check_against_measurements": "This method missed its check: for six elements, differences between mean shifts were 0.32 V off, where 0.25 was allowed and predicting no change gives 0.44. That supports a large change's direction, and not its size. The other quantities are unchecked. Measured with Al alone, in other stacks: +40 mV for each 10¹⁴/cm² (Suarez-Segovia et al., IEEE Electron Device Letters), and +0.12 V for 0.56 nm of its oxide (Zheng et al., IEEE Transactions on Electron Devices, 2022).", "limits": "There is no silicon channel, gate metal or fixed charge, and the layer was put at the interface by hand. The potentials have no explicit long-range electrostatics. PET-MAD's energies favour large dipoles more than r²SCAN's do, so it probably exaggerates differences between layers. The slab's free faces can set its gap. The melt's height is fixed by an assumed volume for each oxide, which the added thickness mostly repeats.", "note": "This is one small glass. Its step scatters from glass to glass by 0.6 to 1.2 V, depending on the layer, so only the mean of many is a prediction. A state's shares are as the DFT code divides it among the atoms, and another division would give other shares.", "zero_of_the_shifts": "The blank only adds HfO₂ to HfO₂, which should shift nothing, yet its vacuum step lies 0.26 ± 0.05 V from that of the stack with no layer, for an unknown cause. So the zero of these shifts is unsure by about that much, and those from the blank were mostly more negative than the measured ones.", "threshold_shift_of_all_cells_V": {"mean": -0.264, "standard_error": 0.083, "cells": 128, "mean_from_the_stack_with_no_layer": 0.0}, "r2SCAN": {"vacuum_step_hafnia_less_silica_eV": -0.459, "slab_gap_eV": 4.539, "highest_filled_state_shares": {"Si": 0.01, "O": 0.95, "Hf": 0.03, "Al": 0.01, "Mg": 0.01}, "lowest_empty_state_shares": {"Si": 0.01, "O": 0.41, "Hf": 0.58, "Al": 0.0, "Mg": 0.0}, "threshold_shift_V": 0.063, "largest_force_left_eV_per_angstrom": 0.067, "dopants": {"Al": {"effective_coordination_number": 3.92, "oxygen_bond_angstrom": 1.755, "share_of_its_oxygens_on_Si": 0.47, "share_of_its_oxygens_on_Hf": 0.47}, "Mg": {"effective_coordination_number": 4.35, "oxygen_bond_angstrom": 2.022, "share_of_its_oxygens_on_Si": 0.54, "share_of_its_oxygens_on_Hf": 0.69}}, "Si_O_Si_bridges": 39, "oxygens_on_one_Si": 20, "O_O_bonds": 0}, "structure_from_the_learned_potentials": {"cell_angstrom": [10.5, 10.5, 29.0], "elements": "Si O O Si Si Si Si O O Si Si O Si O O O O O O Si O O Si O O O O Si O Si O Si O O O O O O Si O O O Si O Si O Si Si O Si O Si Si O O Si O O O O O O O Si O Si O O O O O O O O O O Hf O O O O O O Hf Hf O Hf Hf Hf Hf O Hf O O Hf Hf Hf O O O O O O Hf Hf O O O O O O O Hf O O Hf O O O O O Hf O Hf O O O O O O O Hf O Hf O Hf Hf O O O Hf O Hf Hf Al O Al O O O Mg Al Mg O Al Mg O Mg O O O O", "tags": "111001111100101010001101100110101000101010111000011100101001101101110101111211211211111112111211211121221121112122111221211122121221121121112211111111111111111111", "positions_angstrom": [[9.394, 0.66, 17.803], [4.096, 3.944, 10.813], [4.331, 9.806, 12.467], [3.596, 3.694, 6.486], [5.059, 10.08, 8.306], [7.761, 7.182, 15.524], [2.734, 6.668, 11.751], [1.075, 0.274, 11.175], [10.425, 4.457, 11.234], [3.943, 10.247, 14.016], [6.963, 6.134, 8.074], [6.933, 4.547, 8.364], [9.992, 10.393, 11.076], [4.485, 0.013, 5.096], [5.802, 5.77, 11.124], [4.47, 0.942, 7.61], [2.105, 2.561, 12.322], [0.477, 1.61, 7.753], [4.698, 9.013, 7.158], [1.615, 8.083, 6.945], [3.717, 7.693, 10.995], [10.312, 5.918, 9.176], [4.222, 6.594, 6.439], [7.977, 3.71, 10.585], [8.79, 4.085, 13.062], [10.227, 4.294, 7.096], [6.672, 10.283, 8.473], [4.757, 8.89, 11.198], [2.209, 3.056, 14.834], [5.058, 1.201, 6.093], [8.294, 6.223, 11.46], [3.952, 9.093, 5.695], [9.779, 10.338, 9.477], [4.401, 7.62, 5.158], [2.312, 8.982, 5.736], [0.42, 6.954, 6.873], [3.669, 5.677, 12.683], [8.428, 6.353, 7.371], [4.248, 3.031, 9.476], [5.656, 6.439, 7.182], [1.732, 7.408, 12.727], [4.059, 3.789, 8.034], [2.671, 2.035, 13.717], [3.214, 1.821, 9.713], [7.206, 3.242, 9.259], [4.502, 2.638, 5.642], [7.608, 0.792, 7.574], [0.862, 3.185, 7.57], [8.03, 2.126, 8.445], [6.909, 6.901, 10.913], [9.282, 1.893, 19.002], [0.831, 4.983, 10.0], [9.959, 5.845, 7.612], [2.048, 3.235, 6.47], [9.678, 9.043, 11.901], [10.395, 0.1, 8.007], [6.993, 7.139, 9.324], [1.39, 3.783, 8.997], [3.802, 5.15, 5.838], [4.601, 9.74, 9.817], [5.701, 3.998, 13.057], [8.996, 0.065, 7.145], [3.31, 6.257, 15.987], [4.853, 4.804, 11.973], [0.916, 9.347, 7.746], [8.825, 4.667, 11.584], [5.799, 2.523, 9.651], [6.274, 8.299, 11.493], [6.688, 1.162, 6.258], [2.054, 5.822, 10.561], [2.917, 7.122, 7.354], [5.207, 10.338, 15.062], [1.361, 0.806, 19.768], [0.459, 6.264, 18.882], [6.912, 8.554, 15.787], [6.786, 0.32, 23.904], [4.898, 8.653, 16.354], [9.045, 4.455, 18.454], [8.716, 6.096, 22.264], [5.482, 7.011, 17.489], [6.459, 1.907, 19.195], [9.98, 4.056, 21.523], [3.136, 8.394, 17.556], [2.583, 10.074, 18.599], [2.3, 6.575, 17.935], [6.255, 4.704, 18.572], [2.774, 2.888, 17.902], [5.283, 6.717, 19.483], [0.16, 2.407, 20.427], [5.314, 5.896, 22.774], [9.201, 7.616, 20.083], [5.57, 2.392, 20.957], [10.086, 9.774, 16.967], [3.626, 9.488, 22.732], [6.75, 10.336, 19.056], [10.384, 6.002, 20.909], [7.652, 7.674, 21.558], [1.028, 8.778, 19.191], [6.725, 3.468, 16.342], [3.876, 10.415, 19.999], [6.698, 4.898, 23.748], [3.611, 5.398, 18.946], [0.418, 7.597, 22.028], [5.546, 9.939, 22.714], [1.827, 7.395, 14.709], [6.552, 8.395, 19.871], [7.46, 2.763, 21.814], [6.345, 6.076, 21.043], [2.329, 0.469, 14.266], [3.759, 7.547, 20.474], [2.038, 2.56, 21.649], [9.314, 4.183, 15.591], [2.79, 0.631, 21.476], [6.112, 7.967, 22.884], [8.69, 6.892, 16.899], [9.922, 8.09, 18.118], [5.335, 9.937, 17.772], [6.431, 0.352, 21.096], [4.672, 4.183, 21.75], [1.597, 4.556, 17.08], [3.56, 6.628, 23.276], [2.894, 4.124, 20.743], [1.258, 5.44, 14.556], [0.385, 0.398, 15.269], [8.595, 9.354, 22.175], [9.939, 0.888, 21.619], [3.951, 3.789, 16.516], [8.951, 2.484, 23.853], [0.555, 8.937, 14.538], [1.887, 5.722, 21.241], [4.506, 1.374, 22.3], [10.092, 5.191, 16.984], [2.601, 1.03, 17.258], [8.228, 1.012, 22.734], [10.35, 1.59, 16.801], [10.266, 9.427, 20.934], [8.352, 4.139, 22.949], [8.936, 9.92, 19.056], [1.444, 3.542, 19.334], [3.965, 2.727, 19.56], [2.51, 7.755, 22.032], [1.505, 9.686, 21.78], [7.621, 3.134, 18.068], [5.51, 5.042, 16.762], [9.539, 8.768, 13.596], [3.478, 8.731, 14.731], [8.882, 1.377, 13.344], [6.766, 5.89, 15.311], [10.421, 1.884, 14.019], [0.762, 7.165, 16.627], [0.068, 3.888, 14.04], [2.545, 4.644, 15.535], [7.164, 0.204, 15.377], [9.02, 1.06, 11.664], [2.058, 1.6, 10.915], [5.874, 2.136, 12.912], [4.21, 1.526, 13.53], [7.537, 3.983, 14.575], [7.806, 0.798, 17.255], [8.705, 7.398, 14.246], [7.352, 1.829, 14.04], [8.97, 10.325, 14.358]]}, "structure_after_r2SCAN": {"cell_angstrom": [10.5, 10.5, 29.0], "elements": "Si O O Si Si Si Si O O Si Si O Si O O O O O O Si O O Si O O O O Si O Si O Si O O O O O O Si O O O Si O Si O Si Si O Si O Si Si O O Si O O O O O O O Si O Si O O O O O O O O O O Hf O O O O O O Hf Hf O Hf Hf Hf Hf O Hf O O Hf Hf Hf O O O O O O Hf Hf O O O O O O O Hf O O Hf O O O O O Hf O Hf O O O O O O O Hf O Hf O Hf Hf O O O Hf O Hf Hf Al O Al O O O Mg Al Mg O Al Mg O Mg O O O O", "tags": "111001111100101010001101100110101000101010111000011100101001101101110101111211211211111112111211211121221121112122111221211122121221121121112211111111111111111111", "positions_angstrom": [[9.286, 0.709, 17.814], [4.106, 3.968, 10.811], [4.331, 9.828, 12.474], [3.596, 3.694, 6.486], [5.059, 10.08, 8.306], [7.695, 7.265, 15.529], [2.701, 6.704, 11.769], [1.114, 0.201, 11.167], [10.409, 4.466, 11.231], [3.903, 10.32, 14.006], [6.963, 6.134, 8.074], [6.933, 4.547, 8.364], [10.009, 10.409, 11.09], [4.485, 0.013, 5.096], [5.791, 5.801, 11.166], [4.47, 0.942, 7.61], [2.051, 2.561, 12.251], [0.477, 1.61, 7.753], [4.698, 9.013, 7.158], [1.615, 8.083, 6.945], [3.702, 7.713, 11.014], [10.31, 5.912, 9.174], [4.222, 6.594, 6.439], [7.963, 3.712, 10.58], [8.751, 4.064, 13.042], [10.227, 4.294, 7.096], [6.672, 10.283, 8.473], [4.749, 8.905, 11.209], [2.223, 3.189, 14.733], [5.058, 1.201, 6.093], [8.288, 6.228, 11.466], [3.952, 9.093, 5.695], [9.789, 10.36, 9.486], [4.401, 7.62, 5.158], [2.312, 8.982, 5.736], [0.42, 6.954, 6.873], [3.626, 5.692, 12.688], [8.428, 6.353, 7.371], [4.248, 3.042, 9.482], [5.656, 6.439, 7.182], [1.712, 7.463, 12.747], [4.059, 3.789, 8.034], [2.634, 2.104, 13.663], [3.23, 1.82, 9.716], [7.2, 3.24, 9.254], [4.502, 2.638, 5.642], [7.608, 0.792, 7.574], [0.862, 3.185, 7.57], [8.03, 2.126, 8.445], [6.904, 6.916, 10.927], [9.185, 1.902, 19.02], [0.83, 4.981, 10.006], [9.959, 5.845, 7.612], [2.048, 3.235, 6.47], [9.64, 9.083, 11.931], [10.395, 0.1, 8.007], [6.978, 7.126, 9.333], [1.39, 3.783, 8.997], [3.802, 5.15, 5.838], [4.595, 9.742, 9.815], [5.662, 4.038, 13.094], [8.996, 0.065, 7.145], [3.217, 6.355, 16.004], [4.826, 4.836, 11.99], [0.916, 9.347, 7.746], [8.81, 4.669, 11.574], [5.795, 2.524, 9.649], [6.271, 8.323, 11.491], [6.688, 1.162, 6.258], [2.03, 5.849, 10.573], [2.917, 7.122, 7.354], [5.138, 10.444, 15.079], [1.151, 0.775, 19.824], [0.346, 6.293, 18.895], [6.82, 8.619, 15.786], [6.667, 0.338, 23.928], [4.81, 8.741, 16.37], [8.961, 4.474, 18.443], [8.597, 6.115, 22.288], [5.353, 7.07, 17.503], [6.389, 1.951, 19.227], [9.861, 4.074, 21.546], [3.009, 8.506, 17.542], [2.355, 10.161, 18.575], [2.212, 6.669, 17.976], [6.172, 4.759, 18.558], [2.728, 3.029, 17.92], [5.191, 6.744, 19.498], [0.042, 2.435, 20.46], [5.194, 5.915, 22.797], [9.085, 7.635, 20.107], [5.456, 2.415, 20.981], [10.225, 9.906, 17.13], [3.507, 9.506, 22.756], [6.655, 10.37, 19.072], [10.265, 6.029, 20.935], [7.533, 7.693, 21.582], [0.961, 8.737, 19.26], [6.668, 3.526, 16.332], [3.676, 10.452, 19.96], [6.579, 4.916, 23.772], [3.478, 5.393, 18.952], [0.299, 7.616, 22.052], [5.427, 9.957, 22.737], [1.766, 7.48, 14.736], [6.433, 8.412, 19.889], [7.341, 2.781, 21.838], [6.225, 6.089, 21.064], [2.305, 0.566, 14.286], [3.648, 7.538, 20.481], [1.919, 2.578, 21.672], [9.239, 4.334, 15.555], [2.671, 0.65, 21.5], [5.992, 7.985, 22.908], [8.601, 6.977, 16.918], [9.836, 8.135, 18.166], [5.244, 10.006, 17.786], [6.312, 0.37, 21.12], [4.553, 4.202, 21.774], [1.523, 4.612, 17.07], [3.44, 6.646, 23.3], [2.778, 4.149, 20.779], [1.188, 5.532, 14.573], [0.354, 0.516, 15.323], [8.475, 9.372, 22.199], [9.819, 0.906, 21.643], [3.896, 3.885, 16.492], [8.831, 2.502, 23.877], [0.516, 9.038, 14.594], [1.767, 5.741, 21.265], [4.387, 1.392, 22.324], [10.023, 5.259, 16.995], [2.36, 1.191, 17.275], [8.109, 1.03, 22.758], [10.022, 1.712, 16.703], [10.154, 9.46, 20.963], [8.233, 4.157, 22.973], [8.822, 9.919, 19.067], [1.348, 3.541, 19.346], [3.88, 2.761, 19.593], [2.39, 7.774, 22.055], [1.385, 9.705, 21.804], [7.523, 3.18, 18.066], [5.458, 5.12, 16.738], [9.509, 8.868, 13.638], [3.423, 8.815, 14.73], [8.889, 1.478, 13.349], [6.706, 5.976, 15.301], [10.426, 1.979, 14.035], [0.678, 7.22, 16.665], [0.02, 3.987, 14.049], [2.486, 4.735, 15.53], [7.105, 0.284, 15.363], [9.095, 1.114, 11.682], [2.073, 1.54, 10.898], [5.86, 2.18, 12.884], [4.166, 1.57, 13.435], [7.473, 4.039, 14.554], [7.687, 0.75, 17.286], [8.667, 7.498, 14.275], [7.328, 1.881, 14.02], [8.955, 10.424, 14.396]]}, "run_times": ["melt and quench of 2 cells with the learned potential PET-MAD, 64 runs (162 atoms): 2,383 to 5,736 s each on 4 vCPUs (AMD EPYC, Intel Xeon).", "r²SCAN relaxation, 128 runs (162 atoms): 90 to 1,083 s each on 16 vCPUs (AMD EPYC, Intel Xeon).", "HSE06 single point, 4 runs (162 atoms): 473 to 665 s each on 16 vCPUs (AMD EPYC, Intel Xeon)."]}